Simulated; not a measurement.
{"series": "Na in the voids of amorphous Ta–N", "what_changes": "the share of N", "about": "These values are gathered from the members' own records, and the series may have further members that aren't given here. A pair of members is compared in the methods that have both. The methods disagree on it if two put it in opposite orders, each by more than any stated margin, and it's otherwise too close to tell if one is within that margin. Signs are counted likewise. A percentage is null where the mean size is within the margin. Agreement between methods doesn't show that they're right.", "quantities": [{"quantity": "the mean solution energy of an extra atom that was put into a void, against its element, in eV", "methods_and_checks": ["Plane-wave PAW DFT, on paths that a learned potential proposed, in cells of 100 to 120 atoms that learned potentials quenched. The other methods are single points on them, and PBEsol's and RPBE's are scaled to their own volumes. This missed its check. It rests on three loose measurements of Cu's activation energy, with a mark of 25% on average. The last probably includes the energy of solution, and our mean top over the element is 58% under it. We found no value that we could use for amorphous Ta–N, Ta–Si–N, Ti–Si–N, W–N or a carbide. In 32 scored cases in metallic glasses the same barrier was on average 53% off, and too low in all. So these single hops' barriers and rates shouldn't be taken for those of long-range diffusion. No solution energy was checked. Sites differ, so in nitrides and carbides a case's mean solution energy has a standard error of about 0.24 eV (34% of its typical size), and its mean barrier one of 0.23 eV (18%). In other hosts those are 0.16 eV (26%) and 0.18 eV (16%)."], "members": [{"member": "amorphous Ta₄N", "note": "In 1 of 6 places it took a host atom's site.", "r²SCAN": 2.49, "PBEsol": 2.54, "RPBE": 2.62}, {"member": "amorphous Ta₂N", "note": "In 2 of 6 places it took a host atom's site. Its record has doubts on 2 of 6 places.", "r²SCAN": 1.62, "PBEsol": 1.8, "RPBE": 1.77}, {"member": "amorphous TaN", "note": "Its record has doubts on 2 of 6 places.", "PBEsol": 0.7, "RPBE": 0.99}, {"member": "amorphous Ta₄N₅", "note": "Its record has doubts on 2 of 6 places.", "PBEsol": 0.14, "RPBE": 0.5}]}, {"quantity": "the mean barrier of the lowest single hop that was found from where it came to rest, in eV", "methods_and_checks": ["Plane-wave PAW DFT, on paths that a learned potential proposed, in cells of 100 to 120 atoms that learned potentials quenched. The other methods are single points on them, and PBEsol's and RPBE's are scaled to their own volumes. This missed its check. It rests on three loose measurements of Cu's activation energy, with a mark of 25% on average. The last probably includes the energy of solution, and our mean top over the element is 58% under it. We found no value that we could use for amorphous Ta–N, Ta–Si–N, Ti–Si–N, W–N or a carbide. In 32 scored cases in metallic glasses the same barrier was on average 53% off, and too low in all. So these single hops' barriers and rates shouldn't be taken for those of long-range diffusion. No solution energy was checked. Sites differ, so in nitrides and carbides a case's mean solution energy has a standard error of about 0.24 eV (34% of its typical size), and its mean barrier one of 0.23 eV (18%). In other hosts those are 0.16 eV (26%) and 0.18 eV (16%)."], "members": [{"member": "amorphous Ta₄N", "note": "In 1 of 6 places it took a host atom's site.", "r²SCAN": 2.07, "PBEsol": 2.0, "RPBE": 1.92}, {"member": "amorphous Ta₂N", "note": "In 2 of 6 places it took a host atom's site. Its record has doubts on 2 of 6 places.", "r²SCAN": 2.33, "PBEsol": 2.27, "RPBE": 2.18}, {"member": "amorphous TaN", "note": "Its record has doubts on 2 of 6 places.", "r²SCAN": 2.06, "PBEsol": 2.05, "RPBE": 1.93}, {"member": "amorphous Ta₄N₅", "note": "Its record has doubts on 2 of 6 places.", "r²SCAN": 1.8, "PBEsol": 1.74, "RPBE": 1.67}], "agreement": {"margin": 0.05, "all methods": {"on_each_member's_sign": {"agree": 4, "disagree": 0}, "on_each_pair's_order": {"agree": 5, "disagree": 0, "too_close_to_tell": 1}}, "PBEsol against r²SCAN": {"on_each_member's_sign": {"agree": 4, "disagree": 0}, "on_each_pair's_order": {"agree": 5, "disagree": 0, "too_close_to_tell": 1}, "mean_difference": -0.05, "mean_absolute_difference_as_percent_of_the_mean_size": 2.4, "mean_absolute_difference_in_changes_between_members_as_percent_of_their_mean_size": 11.2}, "RPBE against r²SCAN": {"on_each_member's_sign": {"agree": 4, "disagree": 0}, "on_each_pair's_order": {"agree": 5, "disagree": 0, "too_close_to_tell": 1}, "mean_difference": -0.14, "mean_absolute_difference_as_percent_of_the_mean_size": 6.8, "mean_absolute_difference_in_changes_between_members_as_percent_of_their_mean_size": 5.0}}}, {"quantity": "the mean energy at that hop's top, against the guest's element, in eV", "methods_and_checks": ["Plane-wave PAW DFT, on paths that a learned potential proposed, in cells of 100 to 120 atoms that learned potentials quenched. The other methods are single points on them, and PBEsol's and RPBE's are scaled to their own volumes. This missed its check. It rests on three loose measurements of Cu's activation energy, with a mark of 25% on average. The last probably includes the energy of solution, and our mean top over the element is 58% under it. We found no value that we could use for amorphous Ta–N, Ta–Si–N, Ti–Si–N, W–N or a carbide. In 32 scored cases in metallic glasses the same barrier was on average 53% off, and too low in all. So these single hops' barriers and rates shouldn't be taken for those of long-range diffusion. No solution energy was checked. Sites differ, so in nitrides and carbides a case's mean solution energy has a standard error of about 0.24 eV (34% of its typical size), and its mean barrier one of 0.23 eV (18%). In other hosts those are 0.16 eV (26%) and 0.18 eV (16%)."], "members": [{"member": "amorphous Ta₄N", "note": "In 1 of 6 places it took a host atom's site.", "r²SCAN": 4.56, "PBEsol": 4.54, "RPBE": 4.54}, {"member": "amorphous Ta₂N", "note": "In 2 of 6 places it took a host atom's site. Its record has doubts on 2 of 6 places.", "r²SCAN": 3.95, "PBEsol": 4.07, "RPBE": 3.95}, {"member": "amorphous TaN", "note": "Its record has doubts on 2 of 6 places.", "r²SCAN": 2.77, "PBEsol": 2.76, "RPBE": 2.92}, {"member": "amorphous Ta₄N₅", "note": "Its record has doubts on 2 of 6 places.", "r²SCAN": 1.95, "PBEsol": 1.88, "RPBE": 2.17}], "agreement": {"margin": 0.05, "all methods": {"on_each_member's_sign": {"agree": 4, "disagree": 0}, "on_each_pair's_order": {"agree": 6, "disagree": 0}}, "PBEsol against r²SCAN": {"on_each_member's_sign": {"agree": 4, "disagree": 0}, "on_each_pair's_order": {"agree": 6, "disagree": 0}, "mean_difference": 0.005, "mean_absolute_difference_as_percent_of_the_mean_size": 1.7, "mean_absolute_difference_in_changes_between_members_as_percent_of_their_mean_size": 6.4}, "RPBE against r²SCAN": {"on_each_member's_sign": {"agree": 4, "disagree": 0}, "on_each_pair's_order": {"agree": 6, "disagree": 0}, "mean_difference": 0.0875, "mean_absolute_difference_as_percent_of_the_mean_size": 2.9, "mean_absolute_difference_in_changes_between_members_as_percent_of_their_mean_size": 9.7}}}]}